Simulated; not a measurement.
{"formula": "MnPd4Zn5", "space_group": "P4/mmm", "property": "magnetocrystalline anisotropy and orbital moments", "method": {"name": "r²SCAN with spin–orbit coupling, in the projected form, by second variation, summed by tetrahedra", "program": "dft", "known_error": "On 20 ferromagnetic metals in our tests, given their measured structures and orders, it had the measured easy direction for 16 and the anisotropy constant within a factor of two for 10, but another order can reverse its sign. r²SCAN has no unique form for spins that can tilt. On 60 random magnets with small cells, in the DFT code but with smearing, older PAW data and coarser k-meshes, the spin–orbit part in its multicollinear form, which we trust less, differed from the projected form's by a median of 21%, and had the other sign for 6. In the projected form, second variation came within 10% of self-consistent runs for 56 of the 58 of those that had both."}, "notes": ["In the calculated order, spins are opposed in all of the Mn–Mn pairs at 3.08 Å and in none at 4.35 Å. The real crystal's pattern can be another.", "The anisotropy is for 0 K, and includes the dipolar energy. We haven't tested the orbital moments against measurements.", "An element's sites are numbered as they come in the structure.", "The remaining notes are on the crystal's structure and ground state.", "r²SCAN can give a metal moments that are too large, or that the real one lacks, and can choose the wrong order."], "caution": "The crystal's structure or ground state is in some doubt; see the notes after the results.", "structure": {"cell": {"a": 3.078, "c": 14.797}, "sites": [["Mn", "1a", 0, 0, 0], ["Pd", "2g", 0, 0, 0.2], ["Pd", "2g", 0, 0, 0.4004], ["Zn", "1d", 0.5, 0.5, 0.5], ["Zn", "2h", 0.5, 0.5, 0.1027], ["Zn", "2h", 0.5, 0.5, 0.3]], "relaxed_in": "r²SCAN", "starting_structure": "a calculated one from the Alexandria database"}, "values": {"anisotropy_constant_MJ_per_m3": 0.14, "anisotropy_energy_meV_per_magnetic_atom": 0.12, "easy_axis": "c", "direction_is_clear_of_the_k_point_error": true, "orbital_moments_μB": {"spins along c": {"Mn": 0.015, "Pd1": 0.002}, "spins along a": {"Mn": 0.006, "Pd1": 0.007}}}, "ground_state": {"method": "r²SCAN", "program": "dft", "energy_above_hull_meV_per_atom": 20, "magnetic_order": "antiferromagnetic"}, "notes_on_the_results": {"notes": ["Spin–orbit coupling is added to the collinear state by second variation. In r²SCAN the spin moments within atomic spheres are Mn ±3.90, Pd1 ±0.05 μB.", "The easy axis is c. Spins at right angles to it, along a, cost 0.121 meV per magnetic atom more, so K = 0.138 MJ/m³, to within about 0.022 from the k-points and how they are summed.", "In meV per magnetic atom, the energy along a less that along c is made of +0.053 from spin–orbit coupling in second variation with smearing, +0.009 from removing the smearing and +0.059 from the dipolar fields between the atoms (without a sample's shape). Half the change in each element's spin–orbit energy is Mn +0.048, Pd +0.042, Zn −0.032. That splits what two elements cause together equally between them, and would add up to the first part if second order were exact.", "Orbital moments are means over a site's atoms, projected on orthogonalised (Löwdin) atomic orbitals, in second variation, and positive where parallel to the atom's spin.", "The dipolar part is summed over the spin density of the run without spin–orbit coupling. It leaves out each atom's field on itself, taking an atom to be all the points that lie nearest to it. With touching spheres as the atoms, it would be +0.056 meV per magnetic atom, in place of +0.059.", "In its projected form, r²SCAN sees the spin density only along the direction that is being tested, so a tilt of the spins away from that direction has no exchange field.", "The finest k-mesh has 1,152 points. The directions' energies are summed on it by tetrahedra, which have no smearing but converge more slowly with the k-mesh. The density, the spin and orbital moments and the elements' shares have a Gaussian smearing of 0.1 eV. The PAW data and the cutoff, of 528 eV, are the defaults of the DFT code.", "The remaining notes are on the crystal's structure and ground state.", "Against the structure on which the magnetic orders were first compared, the lowest one's relaxation strains the crystal by up to 2.7% and shifts atoms by up to 0.05 Å."]}, "run_times": {"this_property": ["r²SCAN single point (20 atoms, 144 k-points, spin-polarised): 26 s on 8 vCPUs (Intel Xeon).", "NumPy and SciPy, dipolar sum over the spin density: 10 s on 8 vCPUs (Intel Xeon).", "r²SCAN single point with force-theorem magnetic anisotropy, continued from the converged state (20 atoms, 144 k-points, 1,152-point k-mesh for the non-self-consistent bands, spin-polarised): 5.9 min on 8 vCPUs (Intel Xeon).", "Together these used 52 vCPU-minutes."]}}